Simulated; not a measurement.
{"formula": "AgZn4In", "space_group": "F-43m", "property": "orbital make-up of the electronic states", "method": {"name": "r²SCAN, with Löwdin's projections of the states", "program": "our DFT code", "known_error": "In our tests on 61 crystals, our DFT code and VASP agreed within 0.05 eV on a centre and 1 point on a share nine times in ten, but another choice of orbitals often changes a share by 10 to 60% of itself, and typically moves a centre by 0.1 eV, or by 0.3 for an early metal's d and 0.7 for a metal's p."}, "notes": ["Our DFT code projects the states on free atoms' orbitals, made orthogonal by Löwdin's method, and our own script averages over energy, so counts and shares are approximate.", "A shell's centre is the mean energy of the middle 80% of its filled states, over all its element's atoms, and its marks are the means around their 10% and 90% points. Its count includes its share of the bonds, so a formally empty shell has one too.", "In our tests against measurement (in arXiv:1505.05245 and arXiv:2007.11150), r²SCAN put the d states of Zn and Cd 1.6 to 3.2 eV too high.", "Energies are from the Fermi level, and states are counted down to −12 eV, or −17 for Zn 3d, In 5s and In 5p. A shell may have gaps between its marks, so its centre is a mean and needn't be a level. Weight in a distant band can pull a mark far out, and the centre too.", "Densities of states are of both spins, and are converged to about 5%, except beside narrow peaks and in dips. Those at the Fermi level are averaged over about 0.1 eV, so beside a steep edge they take in its tail.", "These states are calculated without spin–orbit coupling, which would split In 5p."], "caution": "Some of these results are doubtful; see the notes after them.", "values": {"filled_shells": {"Ag 4d": {"electrons_per_atom": 9.9, "centre_eV": -5.24, "lower_mark_eV": -6.2, "upper_mark_eV": -4.3}, "Zn 3d": {"electrons_per_atom": 10.0, "centre_eV": -8.18, "lower_mark_eV": -8.8, "upper_mark_eV": -7.7}, "In 5s": {"electrons_per_atom": 1.6, "centre_eV": -5.83, "lower_mark_eV": -9.3, "upper_mark_eV": -1.2}, "In 5p": {"electrons_per_atom": 3.2, "centre_eV": -3.96, "lower_mark_eV": -8.2, "upper_mark_eV": -1.1}}, "states_at_the_fermi_level_per_eV_per_atom": 0.22, "mean_states_per_eV_per_atom_in_ranges_from_the_fermi_level": {"−1.5 to 0 eV": 0.23, "−0.3 to 0 eV": 0.27, "0 to 0.3 eV": 0.22, "0 to 1.5 eV": 0.3}, "shares_at_the_fermi_level_percent": {"In 5p": 18, "In 5s": 12, "Ag 4d": 3, "Zn 3d": 2, "the rest": 66}, "states_at_the_fermi_level_per_eV_per_atom_of_its_element": {"Ag 4d": 0.038, "Zn 3d": 0.007, "In 5s": 0.15, "In 5p": 0.24}}, "structure": {"cell": {"a": 7.333}, "sites": [["Ag", "4a", 0, 0, 0], ["Zn", "16e", 0.6258, 0.6258, 0.6258], ["In", "4c", 0.25, 0.25, 0.25]], "relaxed_in": "r²SCAN", "starting_structure": "a calculated one from the Alexandria database"}, "ground_state": {"method": "r²SCAN", "program": "our DFT code", "energy_above_hull_meV_per_atom": 79, "magnetic_order": "none"}, "notes_on_the_results": {"notes": ["Within 1.5 eV of the Fermi level the density of states, per eV and atom and averaged over about 0.1 eV, is highest (0.46) at −0.45 eV. It stays above half of that from −0.62 to −0.03 eV. Within 1.5 eV of the Fermi level it is lowest (0.11) at −0.90 eV.", "The rest of the states lies in shells that aren't named, such as most elements' outer s, or in no orbital, as between the atoms. At the Fermi level it is so large that the named shells are a poor description. Most metals' empty p shells aren't projected on, so their neighbours' counts and shares take in part of that weight."]}, "run_times": {"this_property": ["Our DFT code, r²SCAN single point with density of states (6 atoms, 9×9×9 k-mesh, 16×16×16 k-mesh for the density of states): 26 s on 4 vCPUs (AMD EPYC)."]}}